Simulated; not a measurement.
{"series": "Selective deposition: MoCl₅ [molybdenum pentachloride], after SiMe₂(NMe₂)₂ [bis(dimethylamino)dimethylsilane], on two surfaces. The first is bare Mo(110), and the second is each member in turn", "what_changes": "the second surface", "about": "These values are gathered from the members' own records, and the series may have further members that aren't given here. A pair of members is compared in the methods that have both. The methods disagree on it if two put it in opposite orders, each by more than any stated margin, and it's otherwise too close to tell if one is within that margin. Signs are counted likewise. A percentage is null where the mean size is within the margin. Agreement between methods doesn't show that they're right.", "quantities": [{"quantity": "the inhibitor's binding energy on the first clean surface less that on the second, in eV, which is negative where the first binds it more strongly", "methods_and_checks": ["Plane-wave PAW DFT, on periodic slabs. Learned potentials quenched any glass and proposed the poses and paths, and r²SCAN+rVV10 refined the lowest, so it gives the structures, bond lengths and charges. The other functionals' energies are single points on those structures, with hybrids only where the slab has a gap. A lower pose or path may exist, and only a few sorts of first reaction were searched. This method's transition states missed our check against measurements: r²SCAN+rVV10 put 18 of 19, mostly of small molecules on silicon and metals, lower against the gas than experiments do, and was off by 0.38 eV on average (76% of their mean size, or 3.7 decades in a rate at 250 °C), and rev-vdW-DF2 by 0.30 eV (59%). A second check judged r²SCAN+rVV10's mean errors by pass marks that we fixed beforehand. Its measurements are mostly of small molecules, and its desorptions mostly of weakly bound ones, near 200 K. The 55 free-energy barriers to desorption from metals were 22% off, mostly too high, which passes, but is no better than guessing one value for all (rev-vdW-DF2 was 30% off, mostly too low, and misses). Without Au and Ag r²SCAN+rVV10's error is 32%, which would miss. The 31 on bare oxides and graphite were 18% off, which passes (rev-vdW-DF2 was 29% off, and misses). The 20 prefactors of desorption were 1.5 decades off, mostly too high, which only just passes, but is no better than guessing one value for all. The 16 free-energy barriers to a first reaction on metals were 26% off, mostly too low, which misses (rev-vdW-DF2 was 26% off, mostly too low, and misses). The 14 free-energy barriers to a layer's decomposition on metals were 51% off, mostly too high, which misses, and is no better than guessing one value for all (rev-vdW-DF2 was 50% off, and misses). The worst was four times too high, in a perfect layer that left its fragments no free site, and 3 more layers gave no value. The 10 chances that a precursor reacts at a collision were 4.2 decades off, too high in 8, which misses, and is no better than guessing one value for all (rev-vdW-DF2 was 4.0 decades off, too high in 8, and misses). About half of those references are our estimates from the dose that saturates a face, whereas the calculation is for its best site. The 12 chances that H₂ or CH₄ reacts at a collision with a metal were 1.6 decades off, too high in 12, which passes (rev-vdW-DF2 was 1.0 decades off, too high in 10, and passes). The 43 full layers' densities were 27% off, which misses. On metals the outcome was right for 42 of 43 molecules that react on heating, and 18 of 27 that leave whole, which misses. Another 5 of its slowest cases hadn't ended. No rate was checked for a precursor of Mo, Ru or Hf, on a native oxide, or for any precursor on a layer. These are calculated steps on ideal slabs, and no forecast of whether or where a film grows, even where the methods agree. A rule that we built on such steps called 22 of 50 published cases of selective deposition rightly (44%), where always saying “no selectivity” gets 25."], "members": [{"member": "AlN(0001), with NH₂ on three in four of the top Al atoms and NH₃ on the rest", "note": "Its binding on Mo(110) has these doubts. The bound molecule comes within 3.0 Å of its periodic image, so its energy includes that contact.", "r²SCAN+rVV10": -1.22, "rev-vdW-DF2": -1.03, "optB88-vdW": -0.7}, {"member": "amorphous HfO₂ with 6.7 OH per nm²", "note": "Its binding on Mo(110) has these doubts. The bound molecule comes within 3.0 Å of its periodic image, so its energy includes that contact.", "r²SCAN+rVV10": -0.6, "rev-vdW-DF2": -0.6, "optB88-vdW": -0.2}, {"member": "amorphous SiO₂ with 4.1 OH per nm²", "note": "Its binding on Mo(110) has these doubts. The bound molecule comes within 3.0 Å of its periodic image, so its energy includes that contact.", "r²SCAN+rVV10": -0.54, "rev-vdW-DF2": -0.32, "optB88-vdW": -0.01}, {"member": "amorphous Si₃N₄ with 4.3 NH₂ and 4.3 NH per nm²", "note": "Its binding on Mo(110) has these doubts. The bound molecule comes within 3.0 Å of its periodic image, so its energy includes that contact.", "r²SCAN+rVV10": -1.08, "rev-vdW-DF2": -0.89, "optB88-vdW": -0.54}, {"member": "amorphous Ta₂O₅ with 4.7 OH per nm²", "note": "Its binding on Mo(110) has these doubts. The bound molecule comes within 3.0 Å of its periodic image, so its energy includes that contact.", "r²SCAN+rVV10": -0.42, "rev-vdW-DF2": -0.31, "optB88-vdW": 0.05}, {"member": "amorphous TiO₂ with 4.1 OH per nm²", "note": "Its binding on Mo(110) has these doubts. The bound molecule comes within 3.0 Å of its periodic image, so its energy includes that contact.", "r²SCAN+rVV10": -0.45, "rev-vdW-DF2": -0.4, "optB88-vdW": -0.05}, {"member": "hydroxylated monoclinic ZrO₂(-111), with 4.5 bridging OH per nm²", "note": "Its binding on Mo(110) has these doubts. The bound molecule comes within 3.0 Å of its periodic image, so its energy includes that contact. Its binding on ZrO₂ has these doubts. The face has rearranged under the bound molecule, in that 1 of its Zr–O bonds parted. The binding includes that, and no barrier to it was searched for.", "r²SCAN+rVV10": -0.25, "rev-vdW-DF2": -0.27, "optB88-vdW": 0.11}, {"member": "methylated amorphous SiO₂ (a model of SiOCH), with 2.8 Si–CH₃ and 1.4 OH per nm²", "note": "Its binding on Mo(110) has these doubts. The bound molecule comes within 3.0 Å of its periodic image, so its energy includes that contact.", "r²SCAN+rVV10": -0.92, "rev-vdW-DF2": -0.69, "optB88-vdW": -0.36}, {"member": "β-Si₃N₄(0001) with 6.0 OH and 6.0 NH per nm²", "note": "Its binding on Mo(110) has these doubts. The bound molecule comes within 3.0 Å of its periodic image, so its energy includes that contact.", "r²SCAN+rVV10": -0.85, "rev-vdW-DF2": -0.64, "optB88-vdW": -0.32}], "agreement": {"margin": 0.05, "all methods": {"on_each_member's_sign": {"agree": 5, "disagree": 1, "too_close_to_tell": 3}, "on_each_pair's_order": {"agree": 29, "disagree": 1, "too_close_to_tell": 6}}, "rev-vdW-DF2 against r²SCAN+rVV10": {"on_each_member's_sign": {"agree": 9, "disagree": 0}, "on_each_pair's_order": {"agree": 29, "disagree": 1, "too_close_to_tell": 6}, "mean_difference": 0.131, "mean_absolute_difference_as_percent_of_the_mean_size": 19.3, "mean_absolute_difference_in_changes_between_members_as_percent_of_their_mean_size": 29.0}, "optB88-vdW against r²SCAN+rVV10": {"on_each_member's_sign": {"agree": 5, "disagree": 1, "too_close_to_tell": 3}, "on_each_pair's_order": {"agree": 33, "disagree": 0, "too_close_to_tell": 3}, "mean_difference": 0.479, "mean_absolute_difference_as_percent_of_the_mean_size": 68.1, "mean_absolute_difference_in_changes_between_members_as_percent_of_their_mean_size": 21.7}}}]}